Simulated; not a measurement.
{"formula": "C15H11F2NO", "space_group": "P-1", "property": "orbital make-up of the electronic states", "method": {"name": "r²SCAN+rVV10, with Löwdin's projections of the states", "program": "our DFT code", "known_error": "In our tests on 61 crystals, our DFT code and VASP agreed within 0.05 eV on a centre and 1 point on a share nine times in ten, but another choice of orbitals often changes a share by 10 to 60% of itself, and typically moves a centre by 0.1 eV, or by 0.3 for an early metal's d and 0.7 for a metal's p."}, "notes": ["Our DFT code projects the states on free atoms' orbitals, made orthogonal by Löwdin's method, and our own script averages over energy, so counts and shares are approximate.", "A shell's centre is the mean energy of the middle 80% of its filled states, over all its element's atoms, and its marks are the means around their 10% and 90% points. Its count includes its share of the bonds, so a formally empty shell has one too.", "Energies are from the valence-band top, and states are counted down to −12 eV. A shell may have gaps between its marks, so its centre is a mean and needn't be a level. Weight in a distant band can pull a mark far out, and the centre too.", "The shares of the highest filled and the lowest empty state are means over any states that are degenerate with them. Those within 0.3 eV can differ, since a flatter band nearby can outweigh that state.", "The rest of the states lies in shells that aren't named, such as most elements' outer s, or in no orbital, as between the atoms.", "The remaining notes are on the crystal's structure and ground state.", "In a crystal of molecules, the gap in r²SCAN+rVV10 was typically 35 to 45% narrower than by G₀W₀ in our tests."], "caution": "Some of these results are doubtful; see the notes after them.", "structure": {"cell": {"a": 6.742, "b": 8.328, "c": 10.162, "alpha": 89.5, "beta": 95.76, "gamma": 95.35}, "sites": [["C", "2i", -0.0024, 0.0829, 0.1745], ["C", "2i", 0.0242, 0.1908, 0.3964], ["C", "2i", 0.0694, 0.7386, 0.4971], ["C", "2i", 0.062, 0.2991, 0.63], ["C", "2i", 0.0865, 0.8447, 0.7258], ["C", "2i", 0.1948, 0.0408, 0.1979], ["C", "2i", 0.2256, 0.1532, 0.4179], ["C", "2i", 0.2817, 0.3317, 0.6063], ["C", "2i", 0.3072, 0.0737, 0.3172], ["C", "2i", 0.3056, 0.5859, 0.0468], ["C", "2i", 0.312, 0.4709, 0.1454], ["C", "2i", 0.4218, 0.3609, 0.7305], ["C", "2i", 0.4291, 0.2459, 0.8312], ["C", "2i", 0.436, 0.7253, 0.0585], ["C", "2i", 0.4498, 0.4982, 0.2562], ["H", "2i", 0.0091, 0.4011, 0.6788], ["H", "2i", 0.0409, 0.1937, 0.6945], ["H", "2i", 0.087, 0.9404, 0.9207], ["H", "2i", 0.2384, 0.8107, 0.74], ["H", "2i", 0.2108, 0.3619, 0.1345], ["H", "2i", 0.2628, 0.9841, 0.1204], ["H", "2i", 0.2969, 0.4407, 0.5448], ["H", "2i", 0.3319, 0.1344, 0.8246], ["H", "2i", 0.4607, 0.0432, 0.3336], ["H", "2i", 0.4582, 0.408, 0.3336], ["H", "2i", 0.4895, 0.1992, 0.5279], ["O", "2i", 0.2478, 0.7151, 0.5077], ["N", "2i", 0.3393, 0.1945, 0.5338], ["F", "2i", 0.178, 0.5635, 0.9372], ["F", "2i", 0.4288, 0.8336, 0.9591]], "relaxed_in": "r²SCAN+rVV10", "starting_structure": "a measured one from the Crystallography Open Database"}, "values": {"filled_shells": {"C 2p": {"electrons_per_atom": 2.7, "centre_eV": -5.31, "lower_mark_eV": -9.9, "upper_mark_eV": -1.3}, "H 1s": {"electrons_per_atom": 0.7, "centre_eV": -6.09, "lower_mark_eV": -10.2, "upper_mark_eV": -3.4}, "O 2p": {"electrons_per_atom": 4.6, "centre_eV": -3.7, "lower_mark_eV": -7.2, "upper_mark_eV": -0.8}, "N 2p": {"electrons_per_atom": 3.8, "centre_eV": -5.27, "lower_mark_eV": -10.0, "upper_mark_eV": -0.1}, "F 2p": {"electrons_per_atom": 5.2, "centre_eV": -6.49, "lower_mark_eV": -9.7, "upper_mark_eV": -3.6}}, "shares_within_0.3_eV_of_the_valence_band_top_percent": {"C 2p": 55, "N 2p": 35, "H 1s": 4, "O 2p": 3, "the rest": 3}, "shares_within_0.3_eV_of_the_conduction_band_bottom_percent": {"C 2p": 73, "O 2p": 17, "H 1s": 3, "N 2p": 2, "the rest": 5}, "shares_of_the_highest_filled_state_percent": {"C 2p": 57, "N 2p": 34, "H 1s": 4, "O 2p": 3, "the rest": 3}, "shares_of_the_lowest_empty_state_percent": {"C 2p": 72, "O 2p": 18, "H 1s": 4, "N 2p": 1, "the rest": 5}}, "ground_state": {"method": "r²SCAN+rVV10", "program": "our DFT code", "energy_above_hull_meV_per_atom": 256, "magnetic_order": "none"}, "notes_on_the_results": {"notes": ["What a shell has below the lowest energy that is counted, as in the 2s bands of N, O and F, is left out, so its count can be short. That limit may run through a band here, so the marks and centres of H 1s may depend on it.", "The remaining notes are on the crystal's structure and ground state.", "Its volume ends 8% smaller than in the measured structure from which it began. The calculation leaves out thermal and zero-point expansion."]}, "run_times": {"this_property": ["Our DFT code, r²SCAN+rVV10 single point with density of states (60 atoms, 36 k-points, 378-point k-mesh for the density of states): 1.9 min on 16 vCPUs (AMD EPYC)."]}}